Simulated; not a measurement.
{"material": "amorphous SiO₂/largely crystalline HfO₂ with an oxide layer of 50% Al and 50% B", "family": "dipole layers between amorphous silica and largely crystalline hafnia", "design": {"dopant": "Al", "codopant": "B", "share": 50}, "added_cations_1e14_per_cm2": {"Al": 3.63, "B": 3.63}, "method": "Learned potentials made this structure. NEP89 quenched the two films, and PET-MAD relaxed them, and then, with every mass set to 25 u, melted the middle of the stack at 5000 K, held it at 3200 K for 4.5 ps, cooled it to 1400 K in 9 ps and then to 100 K, and relaxed it. r²SCAN at 500 eV (PAW, Γ point, dipole correction) then relaxed it for up to 12 steps, towards 0.12 eV/Å. Atoms tagged 0 stayed where the potentials put them, and those tagged 2 moved as one body. The undoped stacks' and crystalline oxides' values were calculated beforehand in the DFT code, with the same PAW files. A threshold shift is the vacuum step of a blank, which is the same stack with a layer of HfO₂, less this stack's.", "check_against_measurements": "This method missed its check: for six elements, differences between mean shifts were 0.32 V off, where 0.25 was allowed and predicting no change gives 0.44. That supports a large change's direction, and not its size. The other quantities are unchecked. Measured with Al alone, in other stacks: +40 mV for each 10¹⁴/cm² (Suarez-Segovia et al., IEEE Electron Device Letters), and +0.12 V for 0.56 nm of its oxide (Zheng et al., IEEE Transactions on Electron Devices, 2022). No measured shift was compared for B.", "limits": "There is no silicon channel, gate metal or fixed charge, and the layer was put at the interface by hand. The potentials have no explicit long-range electrostatics. PET-MAD's energies favour large dipoles more than r²SCAN's do, so it probably exaggerates differences between layers. The slab's free faces can set its gap. The melt's height is fixed by an assumed volume for each oxide, which the added thickness mostly repeats.", "note": "This is one small glass. Its step scatters from glass to glass by 0.6 to 1.2 V, depending on the layer, so only the mean of many is a prediction. A state's shares are as the DFT code divides it among the atoms, and another division would give other shares.", "zero_of_the_shifts": "The blank only adds HfO₂ to HfO₂, which should shift nothing, yet its vacuum step lies 0.26 ± 0.05 V from that of the stack with no layer, for an unknown cause. So the zero of these shifts is unsure by about that much, and those from the blank were mostly more negative than the measured ones.", "threshold_shift_of_all_cells_V": {"mean": 0.003, "standard_error": 0.094, "cells": 128, "mean_from_the_stack_with_no_layer": 0.268}, "r2SCAN": {"vacuum_step_hafnia_less_silica_eV": -2.043, "slab_gap_eV": 3.877, "highest_filled_state_shares": {"Si": 0.02, "O": 0.95, "Hf": 0.01, "Al": 0.01, "B": 0.01}, "lowest_empty_state_shares": {"Si": 0.0, "O": 0.4, "Hf": 0.59, "Al": 0.0, "B": 0.0}, "threshold_shift_V": 0.177, "largest_force_left_eV_per_angstrom": 0.218, "dopants": {"Al": {"effective_coordination_number": 4.11, "oxygen_bond_angstrom": 1.781, "share_of_its_oxygens_on_Si": 0.33, "share_of_its_oxygens_on_Hf": 0.53}, "B": {"effective_coordination_number": 2.89, "oxygen_bond_angstrom": 1.367, "share_of_its_oxygens_on_Si": 0.25, "share_of_its_oxygens_on_Hf": 0.5}}, "Si_O_Si_bridges": 44, "oxygens_on_one_Si": 8, "O_O_bonds": 0}, "structure_from_the_learned_potentials": {"cell_angstrom": [10.5, 10.5, 29.0], "elements": "Si O O O O Si O Si O O O O O O O O Si O O O O Si Si O Si Si Si Si O O O O O O O O O Si O O O Si Si O O O Si O Si Si Si Si O O Si O O O O O O O Si Si O O Si Si O Si O O O O O O O Hf O O O O O O Hf Hf Hf Hf Hf Hf Hf O O Hf Hf Hf Hf Hf Hf Hf Hf Hf Hf O O O O O Hf O O O Hf O O Hf O O O O O O O O O O O O O Hf O O Hf O O O O O Hf O O O O O Al Al B O O O O O O B Al O O B O O O O B Al", "tags": "00000110011001011111111110001000100000011011111001110100100101001111111022111212111212111222212111111221221221112122111222122212221122221112211211111111111111111111", "positions_angstrom": [[9.438, 1.567, 7.54], [3.667, 6.087, 7.7], [10.252, 8.343, 5.92], [7.912, 2.169, 7.693], [0.241, 3.894, 8.821], [1.084, 7.287, 11.312], [5.822, 1.576, 16.068], [0.986, 3.529, 7.448], [6.335, 0.138, 7.455], [6.434, 6.12, 12.056], [4.349, 10.253, 10.162], [3.45, 8.221, 9.223], [4.907, 9.695, 5.563], [1.955, 1.828, 10.677], [9.073, 8.654, 8.419], [10.48, 4.541, 14.258], [10.086, 5.45, 12.965], [6.434, 0.141, 11.702], [1.304, 6.072, 10.206], [2.783, 0.524, 15.162], [2.4, 8.183, 11.501], [6.117, 7.197, 10.908], [7.096, 9.878, 13.009], [0.747, 6.587, 12.741], [10.472, 5.154, 9.89], [6.342, 1.71, 7.81], [2.511, 9.424, 8.633], [1.383, 8.343, 6.123], [6.849, 8.306, 13.343], [2.467, 2.821, 7.57], [5.47, 8.047, 7.503], [5.261, 2.635, 6.994], [9.501, 1.704, 13.746], [9.355, 0.16, 6.76], [1.267, 4.969, 6.774], [10.402, 2.577, 6.684], [9.43, 6.233, 9.16], [3.481, 10.419, 5.975], [10.253, 1.352, 8.934], [1.566, 10.092, 9.728], [5.407, 6.49, 9.629], [2.72, 5.62, 6.453], [2.962, 1.464, 11.918], [9.958, 4.738, 11.428], [6.016, 1.703, 9.426], [5.0, 8.224, 11.516], [2.842, 2.123, 14.672], [7.583, 8.795, 6.174], [6.082, 9.27, 6.639], [5.388, 0.918, 10.697], [3.697, 9.168, 11.297], [9.046, 7.71, 9.727], [2.229, 6.995, 5.689], [10.169, 0.77, 11.349], [9.071, 9.065, 6.831], [2.196, 9.582, 5.404], [2.204, 2.148, 13.182], [1.453, 8.596, 7.729], [3.56, 4.339, 5.787], [7.549, 7.829, 10.392], [3.37, 10.364, 7.615], [10.232, 8.086, 10.789], [4.518, 7.212, 8.512], [3.714, 2.834, 6.474], [8.679, 9.894, 12.874], [8.71, 6.253, 13.301], [9.937, 0.381, 12.896], [7.164, 6.702, 13.403], [4.268, 2.766, 14.454], [0.708, 0.918, 10.158], [4.459, 1.99, 11.52], [3.457, 1.497, 5.544], [0.32, 9.861, 21.569], [3.824, 2.087, 21.777], [0.392, 6.504, 18.204], [9.316, 8.01, 16.368], [5.508, 0.806, 19.489], [7.323, 0.615, 23.158], [5.644, 3.471, 19.929], [7.319, 9.861, 21.571], [1.99, 3.657, 19.798], [7.285, 8.768, 18.059], [2.128, 0.894, 19.758], [5.571, 7.022, 23.589], [7.31, 4.885, 19.448], [3.822, 0.614, 23.156], [9.035, 2.211, 18.091], [7.328, 10.161, 19.473], [1.98, 7.775, 17.982], [2.071, 8.452, 22.054], [9.072, 3.206, 22.073], [9.07, 4.58, 23.542], [2.072, 1.765, 23.593], [8.996, 7.478, 18.319], [5.571, 8.452, 22.053], [0.315, 10.333, 19.532], [2.1, 2.257, 18.134], [5.734, 2.243, 18.057], [5.7, 7.501, 18.158], [3.924, 4.706, 19.482], [3.829, 10.136, 19.491], [7.32, 5.872, 23.168], [3.82, 5.872, 23.167], [5.522, 8.781, 19.952], [9.07, 7.021, 23.588], [5.57, 9.826, 23.52], [3.916, 8.755, 17.942], [2.069, 4.58, 23.542], [5.572, 3.204, 22.074], [5.077, 6.61, 16.522], [7.461, 0.98, 17.901], [10.34, 10.142, 15.811], [0.321, 5.871, 23.166], [7.419, 6.267, 17.931], [3.819, 4.612, 21.588], [0.322, 0.615, 23.156], [0.178, 9.062, 17.918], [9.078, 8.772, 19.938], [3.5, 0.758, 17.676], [0.32, 4.613, 21.587], [5.571, 4.58, 23.542], [7.322, 4.614, 21.587], [2.013, 8.767, 19.785], [0.321, 2.09, 21.778], [9.074, 9.824, 23.521], [2.07, 7.021, 23.587], [1.844, 2.808, 15.812], [3.821, 7.335, 21.772], [0.32, 7.335, 21.77], [9.071, 8.451, 22.054], [7.35, 3.479, 18.009], [9.193, 3.457, 19.801], [2.073, 3.204, 22.073], [9.072, 1.764, 23.595], [7.321, 7.335, 21.77], [7.323, 2.09, 21.779], [0.281, 3.809, 17.606], [3.904, 3.31, 18.024], [0.211, 4.852, 19.397], [5.574, 1.764, 23.596], [2.072, 9.827, 23.522], [2.93, 6.179, 18.661], [0.355, 1.243, 17.992], [3.816, 9.86, 21.568], [1.343, 9.926, 14.96], [5.9, 3.031, 14.976], [5.919, 0.317, 15.424], [5.7, 4.355, 16.09], [0.756, 10.114, 13.373], [7.479, 2.901, 14.27], [5.241, 9.761, 15.88], [9.047, 5.964, 19.809], [5.525, 5.995, 19.539], [8.664, 2.373, 14.603], [3.618, 9.919, 16.438], [2.214, 8.784, 16.1], [3.25, 10.38, 12.33], [5.75, 5.674, 15.786], [6.649, 0.288, 14.283], [9.074, 0.82, 19.742], [9.247, 2.612, 15.901], [6.476, 6.056, 14.683], [10.05, 9.102, 16.572], [0.229, 3.614, 15.726]]}, "structure_after_r2SCAN": {"cell_angstrom": [10.5, 10.5, 29.0], "elements": "Si O O O O Si O Si O O O O O O O O Si O O O O Si Si O Si Si Si Si O O O O O O O O O Si O O O Si Si O O O Si O Si Si Si Si O O Si O O O O O O O Si Si O O Si Si O Si O O O O O O O Hf O O O O O O Hf Hf Hf Hf Hf Hf Hf O O Hf Hf Hf Hf Hf Hf Hf Hf Hf Hf O O O O O Hf O O O Hf O O Hf O O O O O O O O O O O O O Hf O O Hf O O O O O Hf O O O O O Al Al B O O O O O O B Al O O B O O O O B Al", "tags": "00000110011001011111111110001000100000011011111001110100100101001111111022111212111212111222212111111221221221112122111222122212221122221112211211111111111111111111", "positions_angstrom": [[9.438, 1.567, 7.54], [3.667, 6.087, 7.7], [10.252, 8.343, 5.92], [7.912, 2.169, 7.693], [0.241, 3.894, 8.821], [1.123, 7.338, 11.247], [5.945, 1.704, 16.025], [0.986, 3.529, 7.448], [6.335, 0.138, 7.455], [6.49, 6.153, 12.078], [4.433, 10.241, 10.139], [3.45, 8.221, 9.223], [4.907, 9.695, 5.563], [2.013, 1.86, 10.613], [9.073, 8.654, 8.419], [10.683, 4.648, 14.178], [10.175, 5.523, 12.917], [6.517, 0.144, 11.679], [1.325, 6.11, 10.152], [3.106, 0.672, 14.978], [2.439, 8.223, 11.46], [6.142, 7.214, 10.916], [7.177, 9.933, 13.007], [0.802, 6.673, 12.686], [10.496, 5.174, 9.866], [6.342, 1.71, 7.81], [2.511, 9.424, 8.633], [1.383, 8.343, 6.123], [6.966, 8.355, 13.359], [2.467, 2.821, 7.57], [5.47, 8.047, 7.503], [5.261, 2.635, 6.994], [9.742, 1.814, 13.768], [9.355, 0.16, 6.76], [1.267, 4.969, 6.774], [10.402, 2.577, 6.684], [9.43, 6.233, 9.16], [3.481, 10.419, 5.975], [10.253, 1.352, 8.934], [1.585, 10.111, 9.729], [5.411, 6.513, 9.647], [2.72, 5.62, 6.453], [3.034, 1.503, 11.838], [10.006, 4.784, 11.414], [6.063, 1.714, 9.42], [5.039, 8.237, 11.557], [3.077, 2.289, 14.548], [7.583, 8.795, 6.174], [6.082, 9.27, 6.639], [5.462, 0.909, 10.677], [3.751, 9.184, 11.27], [9.059, 7.714, 9.716], [2.229, 6.995, 5.689], [10.216, 0.877, 11.348], [9.071, 9.065, 6.831], [2.196, 9.582, 5.404], [2.347, 2.255, 13.106], [1.453, 8.596, 7.729], [3.56, 4.339, 5.787], [7.574, 7.839, 10.404], [3.37, 10.364, 7.615], [10.256, 8.124, 10.75], [4.518, 7.212, 8.512], [3.714, 2.834, 6.474], [8.758, 10.029, 12.946], [8.785, 6.28, 13.317], [10.047, 0.472, 12.895], [7.245, 6.742, 13.402], [4.484, 2.964, 14.288], [0.741, 0.954, 10.137], [4.54, 2.0, 11.475], [3.457, 1.497, 5.544], [0.589, 10.366, 21.436], [4.093, 2.592, 21.644], [0.507, 6.897, 17.82], [9.492, 8.614, 16.209], [5.671, 1.265, 19.215], [7.592, 1.12, 23.025], [5.927, 3.963, 19.778], [7.587, 10.366, 21.438], [2.256, 3.998, 19.741], [7.536, 9.274, 17.924], [2.393, 1.299, 19.709], [5.839, 7.527, 23.456], [7.589, 5.424, 19.345], [4.091, 1.118, 23.023], [9.338, 2.693, 18.078], [7.522, 10.668, 19.328], [2.105, 8.124, 17.909], [2.34, 8.957, 21.92], [9.34, 3.71, 21.94], [9.338, 5.084, 23.409], [2.341, 2.27, 23.46], [9.228, 7.97, 18.156], [5.84, 8.957, 21.92], [0.549, 10.76, 19.428], [2.349, 2.6, 18.075], [6.072, 2.836, 17.873], [5.948, 7.98, 17.939], [4.14, 5.14, 19.362], [4.052, 10.526, 19.345], [7.589, 6.376, 23.035], [4.089, 6.377, 23.034], [5.795, 9.246, 19.791], [9.339, 7.526, 23.455], [5.838, 10.331, 23.387], [4.054, 8.957, 17.898], [2.338, 5.084, 23.409], [5.841, 3.708, 21.941], [5.228, 6.597, 16.625], [7.718, 1.541, 17.809], [10.769, 10.638, 15.74], [0.589, 6.376, 23.033], [7.646, 6.773, 17.8], [4.088, 5.116, 21.455], [0.591, 1.12, 23.023], [0.457, 9.476, 17.798], [9.352, 9.237, 19.8], [3.505, 0.942, 17.531], [0.589, 5.118, 21.454], [5.84, 5.085, 23.409], [7.59, 5.118, 21.454], [2.206, 9.186, 19.688], [0.59, 2.595, 21.645], [9.343, 10.329, 23.388], [2.339, 7.526, 23.454], [2.123, 2.982, 15.709], [4.09, 7.84, 21.638], [0.589, 7.84, 21.637], [9.34, 8.955, 21.92], [7.712, 4.038, 17.931], [9.541, 3.957, 19.717], [2.342, 3.709, 21.94], [9.341, 2.269, 23.462], [7.59, 7.839, 21.637], [7.592, 2.594, 21.646], [0.645, 4.179, 17.487], [4.122, 3.673, 17.962], [0.604, 5.373, 19.215], [5.843, 2.269, 23.462], [2.341, 10.331, 23.389], [2.679, 6.441, 18.92], [0.593, 1.651, 17.937], [4.085, 10.365, 21.435], [1.628, 10.117, 14.781], [6.104, 3.088, 14.847], [6.08, 0.428, 15.462], [5.926, 4.341, 16.101], [0.856, 10.124, 13.269], [7.712, 2.984, 14.257], [5.488, 9.858, 16.052], [9.361, 6.45, 19.628], [5.693, 6.491, 19.365], [8.932, 2.536, 14.603], [3.782, 10.119, 16.356], [2.429, 8.965, 15.958], [3.297, 10.418, 12.278], [5.89, 5.704, 15.831], [6.649, 0.361, 14.24], [9.3, 1.272, 19.651], [9.517, 2.882, 15.869], [6.552, 6.103, 14.699], [10.331, 9.611, 16.442], [0.527, 3.818, 15.654]]}, "run_times": ["melt and quench of 2 cells with the learned potential PET-MAD, 64 runs (164 atoms): 2,103 to 6,297 s each on 4 vCPUs (AMD EPYC, Intel Xeon).", "r²SCAN relaxation, 128 runs (164 atoms): 118 to 925 s each on 16 vCPUs (AMD EPYC, Intel Xeon).", "HSE06 single point, 4 runs (164 atoms): 369 to 558 s each on 16 vCPUs (AMD EPYC)."]}